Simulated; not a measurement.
{"formula": "KCeSe4", "space_group": "P4/nbm", "property": "Bader charges", "method": {"name": "r²SCAN+rVV10, with Bader's analysis of the density", "program": "our DFT code", "known_error": "In our tests on over 100 crystals, our DFT code's and VASP's mean charges of an element differed by 0.01 e in the median, and by about 0.3 e at most, in perchlorates, where our DFT code's match a calculation with all the electrons."}, "notes": ["A Bader charge is not an oxidation state: in a salt it's usually smaller, and in an alloy it also counts how the atoms share the space.", "Our own script averages the atoms' charges, and gives any maximum of the density on a bond between two like atoms of a non-metal or metalloid to those atoms.", "The remaining notes are on the crystal's structure and ground state.", "r²SCAN leaves the 4f electron of trivalent Ce at the Fermi level, which can make an insulator a metal. A partly filled 4f shell has several states in r²SCAN, and a calculation can end in one that is up to 0.1 eV per atom above the lowest.", "Beside the open 4f shell of trivalent Ce, Eu or Yb, the gap in r²SCAN+rVV10 usually opens at the 4f levels, and was 4 to 8 times too narrow in our tests on five oxides.", "r²SCAN+rVV10 can choose the wrong magnetic order, or give one to a crystal that really has none."], "caution": "The crystal's structure or ground state is in some doubt; see the notes after the results.", "structure": {"origin_choice": 2, "cell": {"a": 6.372, "c": 8.245}, "sites": [["K", "2a", 0.25, 0.25, 0], ["Ce", "2b", 0.25, 0.25, 0.5], ["Se", "8m", 0.1169, 0.8831, 0.2827]], "relaxed_in": "r²SCAN+rVV10", "starting_structure": "a calculated one from the Materials Project"}, "values": {"mean_charges_e": {"K": 0.81, "Ce": 1.78, "Se": -0.65}, "mean_basin_volumes_Å3": {"K": 21.6, "Ce": 20.3, "Se": 31.4}}, "ground_state": {"method": "r²SCAN+rVV10", "program": "our DFT code", "energy_above_hull_meV_per_atom": 21, "magnetic_order": "antiferromagnetic", "kind_of_order_is_decided_in_this_method": false}, "notes_on_the_results": {"notes": ["The remaining notes are on the crystal's structure and ground state.", "The magnetic order is undecided, since the lowest states are too close to rank with confidence.", "The gap depends on the order: in r²SCAN+rVV10 and on the same k-points, another state, with a net moment of 1.0 μB per formula unit, has a gap that is 0.16 eV narrower."]}, "run_times": {"this_property": ["Our DFT code, r²SCAN+rVV10 single point with Bader charges (24 atoms, 4×4×4 k-mesh, spin-polarised): 18 min on 16 vCPUs (AMD EPYC)."]}}